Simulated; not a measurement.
{"material": "amorphous Ge₂₅Si₂₂Se₅₃", "family": "selector and phase-change alloys", "design": {"base": "Se", "second": "Ge", "second_percent": 25, "third": "Si", "third_percent": 22, "fourth": null, "fourth_percent": 0}, "nominal_atomic_percent": {"Ge": 25.0, "Se": 53.0, "Si": 22.0}, "method": "One cell of this glass, which learned potentials quenched from the melt and DFT then relaxed. One cell's values scatter about the glass's. The melts were cooled under a load, which was chosen to bring six trial glasses near their measured densities. So fast a quench leaves more disorder than a real glass has, and the composition may really crystallise or unmix. VASP then calculated the cells in r²SCAN+rVV10 at one k-point, without spin. A cell counts as relaxed if no force is over 0.15 eV/Å. A learned potential proposes how the ions follow a strain or a field, and directions in which it slides are pinned. That can leave one cell's modulus a fifth too high. The moduli are Voigt's averages, an upper bound. Neighbours are counted within 0.4 Å of the sum of their covalent radii but not across four-membered rings, and their means are over the atoms. The mean bond length averages each kind of bond's median. The formation energy is from the elements' crystals and molecules, whose runs had their own cutoff and k-meshes, with no correction. The electrons' responses are plain r²SCAN's. The spectrum is of independent electrons on a finer mesh, with the empty bands raised by HSE06's shift. Tauc's line is fitted where α is 100,000 to 400,000 per cm. The index is at 1550 nm, from that spectrum alone. The index leaves out the defects' absorption, below the Tauc gap or under 0.25 eV in r²SCAN. A nearly gapless cell's index can be a fifth from the others'.", "check_against_measurements": {"summary": "Against measurements on chalcogenide films and glasses, this method's mean error, and its root-mean-square error in a change, were: density 3% low and 4% (32 cases, and 1 with no value); Young's modulus 14% low and 20% (32 cases); index 7% high and 11% (18 cases); dielectric constant κ 4% high and 24% (8 cases, and 2 with no value); Tauc gap 22% low and 29% (27 cases). Over amorphous materials of all sorts, they were 1% high and 2% for 50 bond lengths, and 1% high and 13% for 53 coordination numbers. Between like materials the Tauc gap did no better than predicting no change. There were too few cases to judge dielectric constant κ. No formation energy or thermal conductivity was compared.", "properties": {"density": {"bar": "met", "least_change_taken_as_resolved": "10%"}, "Young's modulus": {"bar": "missed, with an error in a change of 20%, against a bar of 13% and 44% for predicting no change", "least_change_taken_as_resolved": "22%"}, "refractive index": {"bar": "missed, with an error in a change of 11%, against a bar of 3.5% and 22% for predicting no change", "least_change_taken_as_resolved": "13%"}, "mean bond length": {"bar": "missed, with an error in a change of 2.7% among films, against a bar of 2% and 22% for predicting no change", "least_change_taken_as_resolved": "4%"}, "mean coordination number": {"bar": "missed, with an error in a change of 13% (15% among films), against a bar of 10% and 69% for predicting no change", "least_change_taken_as_resolved": "17%"}}, "failed": {"Tauc gap, between like materials": "an error in a change of 29%, against a bar of 9% and 24% for predicting no change"}}, "atoms_in_the_cell": {"Ge": 25, "Se": 53, "Si": 22}, "density_g_per_cm3": 3.98, "youngs_modulus_gpa": 26.195, "mean_coordination": 2.86, "mean_bond_length_angstrom": 2.388, "formation_energy_ev_per_atom": -0.222, "bulk_modulus_gpa": 19.666, "shear_modulus_gpa": 10.248, "failures": [], "structure_from_the_learned_potential": {"cubic_cell_side_angstrom": 13.95, "positions_angstrom": {"Ge": [[8.247, 4.874, 8.216], [5.802, 10.534, 10.966], [11.804, 4.629, 6.799], [8.08, 5.217, 12.162], [11.677, 8.939, 2.227], [12.254, 3.693, 10.635], [10.306, 1.643, 7.664], [10.102, 9.143, 12.055], [5.133, 8.979, 2.237], [3.103, 9.999, 1.08], [12.881, 2.967, 8.349], [2.61, 2.364, 6.447], [2.436, 9.29, 10.75], [8.521, 3.605, 10.363], [9.792, 6.805, 11.387], [2.524, 9.667, 7.231], [6.08, 3.423, 0.53], [9.694, 8.946, 5.439], [9.314, 7.03, 8.963], [4.517, 10.537, 8.643], [10.009, 12.388, 10.833], [5.861, 5.013, 7.229], [8.402, 8.966, 7.649], [11.557, 6.806, 7.952], [6.669, 0.917, 0.894]], "Se": [[6.822, 1.953, 10.757], [1.378, 13.327, 0.574], [2.406, 10.338, 4.883], [8.045, 6.966, 4.365], [13.256, 7.056, 9.626], [6.813, 7.787, 0.976], [8.435, 4.288, 0.309], [9.384, 10.188, 2.645], [0.422, 10.09, 8.343], [2.751, 4.113, 4.729], [10.412, 6.881, 1.649], [2.188, 7.313, 6.756], [10.385, 2.276, 11.111], [9.529, 4.072, 6.321], [6.115, 8.093, 7.229], [13.656, 13.136, 10.63], [12.966, 6.266, 13.367], [4.142, 9.186, 12.876], [0.54, 9.654, 12.228], [0.214, 2.983, 11.921], [12.848, 12.48, 2.976], [6.869, 8.256, 10.621], [11.716, 10.012, 13.789], [8.319, 0.167, 13.229], [12.163, 1.117, 5.557], [3.659, 0.585, 3.731], [7.396, 13.942, 3.062], [7.593, 12.268, 10.009], [4.895, 5.21, 9.659], [10.01, 2.758, 2.909], [13.843, 2.248, 2.449], [11.936, 8.248, 6.148], [4.487, 7.129, 3.919], [11.976, 0.333, 13.679], [3.072, 12.019, 10.111], [8.314, 10.451, 12.975], [6.2, 10.276, 3.995], [10.717, 11.688, 5.521], [8.418, 0.704, 6.431], [5.959, 3.721, 3.031], [2.181, 6.427, 11.462], [5.705, 11.885, 6.997], [0.967, 7.245, 3.08], [5.083, 2.467, 7.482], [10.966, 13.17, 8.58], [0.956, 13.6, 7.343], [3.471, 1.886, 11.028], [10.845, 10.17, 10.085], [3.686, 5.998, 0.822], [4.818, 13.388, 0.293], [1.348, 3.931, 8.335], [12.753, 4.707, 4.612], [2.968, 2.717, 1.084]], "Si": [[9.343, 12.699, 7.055], [3.184, 0.487, 1.472], [2.419, 8.094, 4.639], [6.219, 8.26, 4.994], [5.05, 2.86, 9.719], [2.139, 7.73, 1.115], [1.044, 12.13, 9.084], [13.411, 0.207, 1.504], [1.458, 2.415, 10.107], [8.596, 7.963, 2.323], [4.054, 6.866, 12.728], [12.083, 2.679, 3.84], [9.577, 0.493, 2.777], [12.046, 6.009, 11.265], [9.831, 11.152, 0.551], [11.175, 13.459, 4.201], [0.094, 0.868, 9.078], [3.889, 2.846, 3.209], [6.012, 6.348, 11.505], [7.712, 11.311, 7.959], [0.867, 7.548, 13.053], [10.016, 13.529, 0.663]]}}, "structure_relaxed_by_dft": {"cubic_cell_side_angstrom": 14.03, "positions_angstrom": {"Ge": [[8.36, 4.908, 8.274], [5.726, 10.371, 11.071], [11.901, 4.666, 6.868], [8.146, 5.24, 12.192], [11.796, 8.849, 2.112], [12.33, 3.728, 10.647], [10.46, 1.592, 7.852], [10.188, 9.254, 12.131], [5.136, 9.08, 2.251], [2.937, 10.079, 1.348], [13.011, 2.974, 8.374], [2.562, 2.441, 6.513], [2.269, 9.356, 10.649], [8.591, 3.616, 10.411], [9.882, 6.876, 11.471], [2.422, 10.223, 6.998], [6.022, 3.433, 0.467], [9.785, 9.053, 5.551], [9.437, 7.051, 9.015], [4.34, 10.347, 8.838], [10.21, 12.505, 10.821], [5.998, 5.07, 7.219], [8.473, 8.99, 7.753], [11.681, 6.864, 8.007], [6.706, 0.964, 0.897]], "Se": [[6.85, 1.998, 10.796], [1.402, 13.246, 0.85], [2.285, 10.314, 3.774], [8.165, 7.064, 4.36], [13.352, 7.114, 9.724], [6.844, 7.961, 0.924], [8.374, 4.321, 0.288], [9.549, 10.155, 2.655], [0.409, 10.181, 8.581], [2.899, 4.171, 4.807], [10.404, 6.887, 1.468], [2.094, 7.757, 6.557], [10.462, 2.269, 11.142], [9.646, 4.046, 6.405], [6.195, 8.045, 7.256], [13.712, 13.377, 10.709], [13.081, 6.25, 13.458], [4.152, 9.208, 12.753], [0.468, 9.585, 12.327], [0.214, 3.111, 11.987], [12.756, 12.484, 3.125], [6.98, 8.233, 10.7], [11.822, 10.161, 13.812], [8.403, 0.186, 13.323], [12.133, 1.064, 5.661], [3.775, 0.596, 3.836], [7.469, 0.142, 3.102], [7.774, 12.38, 10.217], [4.955, 5.265, 9.599], [10.212, 2.847, 2.829], [13.995, 2.113, 2.663], [12.01, 8.312, 6.173], [4.571, 7.157, 3.872], [12.109, 0.262, 13.879], [3.024, 11.965, 10.43], [8.409, 10.587, 13.057], [6.231, 10.332, 4.074], [9.905, 11.941, 5.261], [8.317, 0.836, 7.001], [5.984, 3.762, 2.962], [2.205, 6.369, 11.482], [5.696, 11.776, 7.312], [1.109, 6.88, 2.941], [5.029, 2.445, 7.528], [11.143, 13.13, 8.458], [1.228, 13.657, 7.524], [3.492, 2.079, 11.143], [10.929, 10.206, 10.124], [3.857, 6.079, 0.703], [4.864, 13.425, 0.394], [1.351, 4.059, 8.39], [12.88, 4.688, 4.687], [2.965, 2.661, 1.15]], "Si": [[9.228, 12.816, 7.258], [3.233, 0.439, 1.596], [2.4, 8.166, 4.37], [6.265, 8.289, 4.994], [5.077, 2.912, 9.737], [2.202, 7.694, 1.075], [1.058, 12.195, 9.298], [13.487, 0.107, 1.683], [1.488, 2.559, 10.181], [8.632, 8.0, 2.256], [4.11, 6.931, 12.652], [12.187, 2.654, 3.945], [9.636, 0.615, 2.748], [12.137, 6.048, 11.351], [9.919, 11.21, 0.577], [11.08, 13.588, 4.246], [0.247, 0.915, 9.128], [3.943, 2.854, 3.26], [6.072, 6.331, 11.474], [7.722, 11.33, 8.223], [0.94, 7.505, 13.087], [10.073, 13.608, 0.706]]}}, "run_times": ["melt and quench on a learned NEP in LAMMPS, and an anneal on PET-MAD-S 1.6, 6 runs (100 atoms): 1,293 to 1,314 s each on 4 vCPUs (AMD EPYC).", "r²SCAN+rVV10 relaxation in VASP, 6 runs (100 atoms): 373 to 1,032 s each on 16 vCPUs (AMD EPYC, Intel Xeon).", "r²SCAN response to a field in VASP, 4 runs (100 atoms): 1,431 to 2,689 s each on 16 vCPUs (AMD EPYC, Intel Xeon).", "r²SCAN+rVV10 force constants in VASP, 4 runs (100 atoms): 427 to 772 s each on 16 vCPUs (AMD EPYC, Intel Xeon).", "r²SCAN+rVV10 elastic constants in VASP, 6 runs (100 atoms): 618 to 1,807 s each on 16 vCPUs (AMD EPYC, Intel Xeon).", "HSE06 levels in VASP, 4 runs (100 atoms): 122 to 213 s each on 16 vCPUs (AMD EPYC, Intel Xeon).", "r²SCAN optical spectrum in VASP, 4 runs (100 atoms): 385 to 719 s each on 16 vCPUs (AMD EPYC, Intel Xeon)."]}